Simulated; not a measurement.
{"fragment": "Rh(C2H4)2Cp", "formula": "RhC9H13", "covered_by": "NH*, 9 in the cell, or 5.7 a nm²", "abbreviations": {"Cp": "cyclopentadienyl, C5H5"}, "face": "Rh(111)", "about": "Part of a network of reactions for the thermal atomic layer deposition of Rh on itself. The slab was cut from the crystal at rev-vdW-DF2's lattice (a = 3.811 Å), and is 6.6 Å thick, with its lowest 50% of atoms held. In rev-vdW-DF2's tests of this slab with Cl, CO and an adatom, a finer k-mesh than the energies' moved an energy of adsorption by up to 0.01 eV (0.6%), a wider cell (where the site was the same) by 0.04 eV (2.1%), and more held layers by 0.06 eV (3.0%), where the percentages are of those energies' mean size. The clean slab has no moment in rev-vdW-DF2, but r²SCAN+rVV10 has a magnetic state that is 3 meV an atom lower, which isn't used.", "method": "Plane-wave PAW DFT in our DFT code. rev-vdW-DF2 made the structures and vibrations, from starts that learned potentials proposed, and r²SCAN+rVV10, optB88-vdW and RPBE are single points on those structures. optB88-vdW is close kin to rev-vdW-DF2, so their agreement shows little. RPBE has no dispersion, so it binds large fragments too weakly, to the slab and to each other. A star marks what is adsorbed. Energies are electronic, with no zero-point energy unless they say so. PET-MAD ran with D3 dispersion. The slab is Rh100, with its lowest 50 atoms held, in a cell of 1.57 nm² by 27.5 Å, with a dipole correction. Its k-mesh is 2×2 shifted for structures and 3×3 for energies, which are extrapolated from a Gaussian smearing of 0.2 eV. Each energy had a search for lower electronic states. rev-vdW-DF2's also tested for a magnet, and the other methods have spin only where it found one. In a bond or a structure the slab's atoms are marked (s) and the layer's (l), and z is from the slab's highest atom under the layer alone. Atoms count as bonded within 1.22 times the sum of their covalent radii plus 0.1 Å, and hollows of different stacking aren't told apart. Wavenumbers are with the slab held still, so by the reduced mass the stretch of a bond to one of its atoms is too low, by up to about half where that atom is much the lighter. The layer is held still too, so the stretch of a heavy atom's bond to one of its light atoms can be several times too low. The layer's copies are spectators, and whatever the equation names is added to them. Every structure has that same count, which stay whole on the slab but are arranged anew, and its energy is taken against the layer alone, as its own search arranged it, which needn't be the lowest way. What is added can squeeze the spectators into the rest of a small cell, which can cost more than on a wide face at this coverage. Only a metal atom that is added, bare or in a complex, may bond to spectators, and not if one of its ligands is their like. Any other bond to one counts as another species, and so as another step. Whether such a layer would form, or last at a process's temperature, isn't tested here.", "the_layer_alone_in_rev-vdW-DF2": {"copies_by_their_bonds": {"N to 3 Rh": 9}}, "known_errors": ["Against 9 binding energies of H, O and small molecules on Ru, Rh and Ir, derived from measurements, the mean absolute error was 0.33 eV (29% of the mean size) in rev-vdW-DF2, 0.49 (43%) in r²SCAN+rVV10, 0.33 (29%) in optB88-vdW and 0.29 (25%) in RPBE. In rev-vdW-DF2, all of them were too strong. RPBE's error is mostly that of NH₃ and two alkanes, which it binds too weakly or not at all. In rev-vdW-DF2, 7 differences between them of over 0.2 eV (0.61 on average) were 25% off, and 100% had the right sign. So rev-vdW-DF2 missed our pass mark (0.2 eV and 25%, with differences under 50% off and 85% right in sign). Trends between faces are barely tested. No measured case had a halogen, a precursor or a large ligand, or was on Mo or a compound.", "In all 26 whole reactions that were checked against tabulated enthalpies (of metal halides, carbonyls and RuO₄), all four methods put the way from the gaseous precursor to the film too far uphill, by a mean 1.6 to 1.9 eV a molecule (47% to 57% of the mean size). Their spread doesn't show this error, and how it's shared among the steps is unknown.", "That check is of clean faces. Among spectators only two values were checked, water's binding among O on Ru and CO's barrier to burning among O on Rh (with 0.44 of a layer, against the measured 0.5), and the mean absolute error was 0.18 eV (20% of the mean size) in rev-vdW-DF2, 0.33 (37%) in r²SCAN+rVV10, 0.18 (21%) in optB88-vdW and 0.27 (30%) in RPBE. These are too few for a pass.", "A lower arrangement may exist. A fragment that is no step's reactant has seldom had such a start.", "Of 161 random states and tops on covered faces, a search twice as long from another seed found one lower by over 0.1 eV for 29 (18%), by 1.12 eV at most, and only a higher one for 25. It found one for 1 of the 2 that had none.", "In 14 random cases with no spin in the narrower cells, VASP's r²SCAN+rVV10 gave the saddles' heights over their two ends within 0.008 eV of this program's on average (1.0% of their mean size), and 0.04 eV at worst."], "search": "The learned potential PET-MAD relaxed 56 starts, and then 32 changes to the lowest. The starts brought the free molecule down onto the layer or into a hole in it, or took its poses from the clean face, so a lower form may lie behind a barrier. Another learned potential relaxed the lowest again. DFT relaxed 4 of the proposed structures.", "reaction": "Rh(C2H4)2Cp(g) → Rh(C2H4)2(Cp)*", "its_energy_eV": {"covered": {"rev-vdW-DF2": -0.86, "r²SCAN+rVV10": -1.06, "optB88-vdW": -1.03, "RPBE": 0.18, "range": "1.24 eV, 158% of their mean size (0.20 eV without RPBE)", "signs": "differ, but only by RPBE's"}, "clean": {"rev-vdW-DF2": -1.41, "r²SCAN+rVV10": -1.77, "optB88-vdW": -1.38, "RPBE": 0.27}}, "rise_from_the_clean_face_eV": {"rev-vdW-DF2": 0.54, "r²SCAN+rVV10": 0.72, "optB88-vdW": 0.34, "RPBE": -0.08, "range": "0.80 eV, 190% of their mean size (0.38 eV without RPBE)", "signs": "differ, but only by RPBE's"}, "in_rev-vdW-DF2": {"bonded": "it lies clear of the slab", "bonded_on_the_clean_face": "C to 1 Rh (×5)", "bonds_to_the_slab_Å": "none, and the nearest contact is 3.06 Å", "own_bonds_Å": {"Rh1–C2": 2.13, "Rh1–C5": 2.13, "C2–C5": 1.42, "Rh1–C8": 2.13, "Rh1–C11": 2.12, "C8–C11": 1.42, "Rh1–C14": 2.23, "Rh1–C16": 2.29, "C14–C16": 1.44, "Rh1–C18": 2.28, "C16–C18": 1.42, "Rh1–C20": 2.22, "C18–C20": 1.44, "Rh1–C22": 2.25, "C14–C22": 1.43, "C20–C22": 1.43}, "bader_charge_e": 0.01, "bader_charges_e": {"Rh1": 0.5, "C2": -0.12, "C5": -0.09, "C8": -0.12, "C11": -0.09, "C14": -0.1, "C16": -0.1, "C18": -0.1, "C20": -0.11, "C22": -0.09}, "work_function_eV": {"the_layer_alone": 3.68, "with_it": 3.6}, "wavenumbers_cm-1": "29 36 44 54 65 70 73 80 164 169 228 237 313 325 334 417 423 488 516 581 582 726 737 762 793 799 810 812 816 836 879 901 903 912 923 947 963 972 985 1001 1037 1049 1101 1174 1181 1182 1193 1245 1333 1341 1394 1416 1417 1429 1474 1487 2993 2997 3018 3019 3064 3067 3081 3093 3095 3099 3125 3128 3155", "to_the_nearest_spectators_Å": ["H9–H(l) 2.29", "H4–H(l) 2.35", "Rh1–H(l) 2.45"], "structure_Å": "Rh1 0.00 0.00 4.59; C2 -0.26 1.95 3.76; H3 0.61 2.30 3.21; H4 -1.19 1.97 3.18; C5 -0.29 2.02 5.18; H6 -1.25 2.12 5.70; H7 0.55 2.45 5.73; C8 1.99 -0.02 3.82; H9 2.18 -1.01 3.40; H10 2.21 0.80 3.13; C11 2.02 0.18 5.23; H12 2.26 1.17 5.62; H13 2.27 -0.64 5.90; C14 -2.06 -0.69 5.09; H15 -2.84 -0.02 5.43; C16 -1.82 -1.08 3.73; H17 -2.36 -0.72 2.85; C18 -0.73 -1.98 3.72; H19 -0.27 -2.43 2.84; C20 -0.28 -2.15 5.08; H21 0.54 -2.78 5.41; C22 -1.15 -1.39 5.94; H23 -1.11 -1.35 7.03; H(l) 4.04 -0.57 2.15; H(l) -1.09 4.07 2.15; H(l) 0.12 0.10 2.14"}, "notes": ["Rh(C2H4)2(Cp)* is bound differently on the clean face (C to 1 Rh (×5)), so the two faces' values are of unlike states."], "run_times": ["a search for a fragment's layers with the learned potential PET-MAD (162 atoms): 2,649 s on 16 vCPUs (AMD EPYC).", "anneals by molecular dynamics, and relaxations with a learned potential, and not DFT (118 atoms): 111 s on one shared H100.", "relaxations with a learned potential, and not DFT, 2 runs (118 to 141 atoms): 1 to 2 s each on one shared H100.", "rev-vdW-DF2 relaxation of a slab in our DFT code, 8 runs (118 to 141 atoms): 83 to 5,524 s each on 16 vCPUs (AMD EPYC, Intel Xeon).", "rev-vdW-DF2 single point on a slab in our DFT code, with a search for lower electronic states, 4 runs (118 to 141 atoms): 78 to 1,194 s each on 16 vCPUs (AMD EPYC).", "a search for a fragment's poses with the learned potential PET-MAD (123 atoms): 1,338 s on 16 vCPUs (AMD EPYC).", "a search for a fragment's poses among spectators with the learned potential PET-MAD (141 atoms): 564 s on 16 vCPUs (AMD EPYC).", "r²SCAN+rVV10 single point on a slab in our DFT code, with a search for lower electronic states, 2 runs (118 to 141 atoms): 411 to 415 s each on 16 vCPUs (AMD EPYC).", "optB88-vdW single point on a slab in our DFT code, with a search for lower electronic states, 2 runs (118 to 141 atoms): 148 to 153 s each on 16 vCPUs (AMD EPYC).", "RPBE single point on a slab in our DFT code, with a search for lower electronic states, 2 runs (118 to 141 atoms): 116 to 201 s each on 16 vCPUs (AMD EPYC, Intel Xeon).", "rev-vdW-DF2 force constants of an adsorbate by finite differences in our DFT code, 4 runs (141 atoms): 1,376 to 4,121 s each on 16 vCPUs (AMD EPYC, Intel Xeon)."]}